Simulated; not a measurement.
{"molecule": "InF3(py)", "what": "The cross section and rate for the ionisation of trifluoro(pyridine)indium by electrons, with its polarisability, in the gas", "formula": "C5H5F3InN", "ligands": {"py": "pyridine"}, "about": "Each species is calculated as one molecule in vacuum, in its lowest form found. Molecules are chosen to fill series, and some have never been made.", "series": ["The ions of MF3(py), in the gas", "The ions of In(py)X3, in the gas", "The ions of InF3L (L neutral), in the gas"], "method": {"structure": "The lowest form found of the neutral, a singlet, from starts that the learned potential OrbMol-v2 proposed. It was relaxed in ωB97X-D3(BJ), in PySCF.", "cross_section": "The binary-encounter-Bethe (BEB) model of Kim and Rudd (Phys. Rev. A 50, 3954), a formula with no fitted constant, on the binding and kinetic energies of Hartree–Fock orbitals from PySCF 2.15.1. Those are in def2-TZVP. The level with the largest share (100%) of the orbital that ωB97X-D3(BJ)'s ion lacks is moved to ωB97M-V's vertical ionisation energy, as is any that lies above that, and the others keep Hartree–Fock's energies, which are often too deep. The rates depend strongly on those levels, so they're rougher than the peak. It's the total over all the ions that a collision gives, but leaves out excitation followed by autoionisation. Orbitals of like energies are listed together. Atoms beyond Ne have that basis uncontracted, and SBKJC core potentials, after Huo and Kim (Chem. Phys. Lett. 319, 576). Ionisation from those cores is left out.", "on_G₀W₀'s_levels": "The same sum, on ωB97X-D3(BJ)'s orbitals in that basis, with their binding energies from PySCF's G₀W₀ (density-fitted, by analytic continuation), and with no level moved. Each estimates a band of the photoelectron spectrum, without spin–orbit coupling, though beyond about 20 eV a real band often breaks up into satellites. Levels that DFT puts deeper than 40 eV only keep DFT's energies, and are marked so. A level's make-up is Löwdin's, in the free atoms' orbitals.", "dipole_and_polarisability": "ωB97M-V without its VV10 term, in PySCF, with all electrons in x2c-TZVPPall and diffuse functions. The polarisability is the electronic part alone, from the dipole in small static fields."}, "checks_against_measurements": ["On 13 measured peak cross sections of main-group molecules (etchants, CO2 and halides of Si, Ga, Ge and Sn), BEB on Hartree–Fock's levels is off by a mean of 1.54 Å² (20.6%), and it misses the limits that were set beforehand (20% in values, 50% in their differences, and 85% of those with the right sign). Its mean signed error is -9.8%, and its largest is 3.71 Å². Its differences between related molecules are 38% off, and 10 of the 11 that are clearly not zero have the right sign. On those 13, BEB on G₀W₀'s levels is off by 22.7%, and misses the limits too. On 7 more (alcohols, oxides of nitrogen and C2H2), which are too few to judge, the two are off by 12.5% and 20.6%, or 16.1% and 19.5% with a rough value for SiMe4.", "The rates, and the cross sections away from the peak, aren't checked.", "On 240 measured photoelectron bands up to 20 eV, of 50 small closed-shell molecules with no metal (matched in order), G₀W₀ is off by a mean of 0.24 eV (1.6%) and at most 1.0 eV, which passes the limit of 3% that was set beforehand. On 58 measured first bands of closed shells, many with heavy atoms, G₀W₀ is off by a mean of 0.15 eV (1.3%) and at most 0.5 eV, which passes the limit of 3% that was set beforehand. Radicals' aren't checked.", "On 16 measured polarisabilities (of hydrides, halides, three metallocenes and OsO4), ωB97M-V is off by a mean of 0.31 Å³ (3.6%), which passes the limit of 6% that was set beforehand, as do its trends. It had no case like this one, so this counts as unchecked."], "vertical_ionisation_energy_eV": {"ωB97M-V": 11.01, "PBE0-D3(BJ)": 10.93, "r²SCAN-D4": 10.55, "B2GP-PLYP-D3(BJ)": 11.11}, "Hartree–Fock_orbitals_[binding_eV,kinetic_eV,electrons]": [[10.9, 28.8, 2, "moved to the ionisation energy"], [12.2, 32.3, 2], [13.9, 56.8, 2], [14.8, 87.6, 4], [15.3, 81.3, 6], [15.7, 45.2, 2], [15.7, 75.5, 4], [15.9, 76.7, 2], [16.7, 37.0, 2], [16.7, 56.9, 2], [17.8, 33.4, 2], [18.0, 45.2, 2], [19.1, 35.6, 2], [19.7, 42.4, 2], [21.3, 28.8, 2], [24.9, 43.3, 4], [28.4, 121.2, 10], [29.8, 44.9, 2], [31.2, 45.1, 2], [36.3, 49.7, 2], [40.2, 104.0, 6], [97.8, 89.5, 6], [145.0, 59.6, 2], [307.9, 435.9, 10], [425.9, 601.9, 2], [713.1, 1013.4, 6]], "BEB_cross_section_Å²": {"12 eV": 0.11, "15 eV": 0.732, "20 eV": 3.25, "30 eV": 8.28, "50 eV": 13.8, "70 eV": 15.8, "100 eV": 16.5, "200 eV": 14.4, "500 eV": 9.22, "1000 eV": 5.8}, "its_peak": {"eV": 98, "Å²": 16.5}, "BEB_rate_coefficient_for_Maxwellian_electrons_m³_per_s": {"kT = 2 eV": {"value": 1.2e-16, "with_the_methods'_highest_and_lowest_ionisation_energies": [1.2e-16, 1.4e-16]}, "kT = 3 eV": {"value": 1.4e-15, "with_the_methods'_highest_and_lowest_ionisation_energies": [1.3e-15, 1.5e-15]}, "kT = 5 eV": {"value": 1.2e-14, "with_the_methods'_highest_and_lowest_ionisation_energies": [1.2e-14, 1.2e-14]}, "kT = 10 eV": {"value": 8.1e-14, "with_the_methods'_highest_and_lowest_ionisation_energies": [8e-14, 8.3e-14]}}, "on_G₀W₀'s_levels": {"G₀W₀_levels_[binding_eV,kinetic_eV,electrons,make-up]": [[11.1, 31.3, 2, "97% C 2p"], [12.2, 53.3, 2, "43% C 2p, 28% F 2p"], [12.2, 60.6, 2, "32% F 2p, 30% C 2p"], [12.8, 87.9, 4, "95% F 2p"], [13.1, 83.0, 6, "95% F 2p"], [13.5, 67.7, 2, "65% F 2p"], [13.8, 77.7, 4, "90% F 2p"], [14.5, 39.4, 2, "61% C 2p, 29% H 1s"], [15.0, 58.9, 2, "49% F 2p, 25% C 2p"], [15.4, 31.5, 2, "59% C 2p, 36% N 2p"], [16.3, 43.5, 2, "34% C 2p, 23% N 2p"], [16.4, 33.9, 2, "71% C 2p, 24% H 1s"], [17.5, 36.1, 2, "41% C 2p, 37% H 1s"], [17.7, 42.8, 2, "74% C 2p"], [19.3, 29.3, 2, "51% C 2p, 23% H 1s"], [22.0, 44.9, 4, "42% C 2p, 29% C 2s"], [25.0, 119.5, 10, "95% In 4d"], [25.8, 45.5, 2, "58% C 2s"], [26.7, 45.8, 2, "55% C 2s, 26% C 2p"], [30.9, 50.4, 2, "39% N 2s, 32% C 2s"], [34.2, 104.7, 6, "90% F 2s"], [85.3, 89.7, 6, "100% In 4p", "DFT's"], [128.4, 60.4, 2, "100% In 4s", "DFT's"], [281.8, 435.4, 10, "99% C 1s", "DFT's"], [394.6, 601.3, 2, "100% N 1s", "DFT's"], [671.6, 1012.9, 6, "100% F 1s", "DFT's"]], "BEB_cross_section_Å²": {"12 eV": 0.0931, "15 eV": 1.29, "20 eV": 4.77, "30 eV": 10.7, "50 eV": 16.9, "70 eV": 19.0, "100 eV": 19.5, "200 eV": 16.8, "500 eV": 10.6, "1000 eV": 6.65}, "its_peak": {"eV": 94, "Å²": 19.5}, "BEB_rate_coefficient_for_Maxwellian_electrons_m³_per_s": {"kT = 2 eV": 1.8e-16, "kT = 3 eV": 2e-15, "kT = 5 eV": 1.7e-14, "kT = 10 eV": 1.1e-13}, "agreement": "Its first level, at 11.10 eV, is 1% above ωB97M-V's vertical ionisation energy. Its peak is 18% above that on Hartree–Fock's levels, and its rate at kT = 3 eV is 46% above theirs."}, "in_ωB97M-V": {"dipole_moment_D": 8.85, "mean_polarisability_Å³": 13.8}, "atoms_in_ωB97X-D3(BJ)_Å": "In 0.000 0.000 0.000; F 1.363 1.087 -0.874; F -0.114 0.221 1.940; F -1.575 -0.406 -1.089; C 1.614 -2.458 1.017; C 2.136 -3.745 1.062; C 1.801 -4.639 0.044; C 0.953 -4.219 -0.981; C 0.472 -2.915 -0.957; N 0.809 -2.063 0.021; H 1.823 -1.715 1.792; H 2.791 -4.038 1.885; H 2.195 -5.659 0.052; H 0.661 -4.890 -1.791; H -0.208 -2.525 -1.719", "run_times": ["ωB97X-D3(BJ) relaxations of a neutral species, with its vibrations, and its single points in four functionals and with spin–orbit coupling, and its ions at that structure, its Hartree–Fock orbitals and its dipole in small fields, in PySCF (15 atoms): 1,038 s on 8 vCPUs (AMD EPYC).", "ωB97X-D3(BJ) single points of a neutral and its cation, with the neutral's Hartree–Fock orbitals and G0W0 levels, in PySCF (15 atoms): 207 s on 8 vCPUs (AMD EPYC)."]}